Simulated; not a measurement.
{"material": "TiAl(101) on Si₃N₄(0001) (α-silicon nitride structure)", "family": "metal films on ceramics with which they would react", "design": {"metal": "TiAl(101)", "substrate": "alpha-Si3N4(0001)"}, "interface": "TiAl(101) on Si₃N₄(0001) (α-silicon nitride structure)", "metal_structure": "L1₀", "model": "A clean film on a clean face, at 0 K. It is strained to a common cell with at least six of its atoms to a layer, and never to a smaller one or a multiple of that, even where the two lattices match, so it usually meets the face at many different sites. The work of adhesion is the work to part them, or twice the metal's surface energy if that is less. The contact angle follows from it by the Young–Dupré equation.", "method": "r²SCAN+rVV10 with PAW at 450 eV, in the DFT code. The learned potential PET-MAD searched for the face's reconstruction and the film's placing, and DFT relaxed the lowest that it found, with the ceramic's lower half held and the film's outer layers rigid. There is no dipole correction. Each material's crystal and surface energy, and an insulator's band edges, were calculated once beforehand, and aren't among this design's timed runs.", "check_against_measurements": {"summary": "This method failed its check. On 45 pairs that would react, changes in the work of adhesion were 1.3 J/m² from those of liquid drops, mostly read at second hand, where 0.45 was allowed and predicting none gives 0.94. Under half of the large changes had the right sign. The drops' works were divided by 0.78, for temperature. A real drop lies on the products of its reaction, while this film lies on the unreacted crystal. The angle was not scored, and the height and any barrier are unchecked.", "properties": {}}, "known_limit": "The work to part is the strained film's, while the metal's surface energy is the unstrained one. The contact angle, the cap on the work of adhesion and any interface energy therefore mix the two, and may be biased where the strain changes the film's area by over 5%, as it does in this cell. The size of that bias wasn't calculated.", "warnings": ["The film is perfectly ordered, and none of its elements is let gather at a face. Its contact angle is only formal."], "work_of_adhesion_J_per_m2": 2.51, "work_to_part_J_per_m2": 2.51, "work_to_part_before_sides_relax_J_per_m2": 4.43, "work_to_part_by_PET_MAD_J_per_m2": 2.1, "given_back_as_sides_relax_J_per_m2": {"film": 0.23, "ceramic": 1.69}, "contact_angle_degrees": 77, "metal_surface_energy_J_per_m2": 2.05, "ceramic_surface_energy_mean_of_both_faces_J_per_m2": 2.71, "first_layer_above_highest_ceramic_atom_angstrom": 1.49, "first_layer_to_nearest_ceramic_atom": {"Al–N": {"least_angstrom": 1.96, "mean_angstrom": 2.42, "film_atoms": 7, "film_atoms_near_the_least": 4, "near_means_within_angstrom": 0.35}, "Al–Si": {"least_angstrom": 2.37, "mean_angstrom": 2.73, "film_atoms": 7, "film_atoms_near_the_least": 4, "near_means_within_angstrom": 0.35}, "Ti–N": {"least_angstrom": 1.9, "mean_angstrom": 2.22, "film_atoms": 7, "film_atoms_near_the_least": 4, "near_means_within_angstrom": 0.35}, "Ti–Si": {"least_angstrom": 2.45, "mean_angstrom": 2.71, "film_atoms": 7, "film_atoms_near_the_least": 5, "near_means_within_angstrom": 0.35}}, "in_the_top_angstrom_of_a_cell_of_the_bare_face": "4 N and 3 Si", "area_angstrom2": 103.8, "film_principal_strains": [0.0428, 0.0275], "angle_as_laid_between_film_shortest_in_plane_bond_and_face_shortest_repeat_degrees": 19.1, "k_mesh": [3, 2, 1], "electron_barrier_with_HSE06_edges_eV": 3.42, "ceramic_HSE06_gap_on_its_mesh_eV": 6.14, "barrier_range_over_the_middle_atoms_eV": 0.51, "barrier_definition": "The bulk's HSE06 conduction edge, lined up on the electrostatic potential at the slab's middle atoms, less the slab's r²SCAN+rVV10 Fermi level. The range is the span of those atoms' line-ups. That span is between single sites of a thin, relaxed slab, and isn't the mean's error. In 173 test designs the innermost atoms alone moved the mean by at most about 0.25 eV.", "bulk_HSE06_and_r2SCAN_edges_seconds_on_16_CPUs": 224, "crystals": ["Si₃N₄ is indexed in P31c, with a = 7.742 Å, c = 5.614 Å, as DFT relaxed it. It started from the Materials Project's entry mp-2245, which PET-MAD relaxed first.", "TiAl is indexed in P4/mmm, with a = 2.806 Å, c = 4.057 Å, as DFT relaxed it. It started from the Materials Project's entry mp-1953, which PET-MAD relaxed first."], "structure_relaxed_by_PET_MAD": {"cell_angstrom": [[-3.871, 6.705, 0.0], [-11.613, -6.705, 0.0], [0.0, 0.0, 29.954]], "elements": ["N", "N", "N", "N", "N", "N", "Si", "Si", "Si", "Si", "Si", "Si", "N", "N", "N", "N", "Si", "Si", "Si", "Si", "Si", "Si", "N", "N", "N", "N", "N", "N", "N", "N", "N", "N", "N", "N", "Si", "Si", "Si", "Si", "Si", "Si", "N", "N", "N", "N", "Si", "Si", "Si", "Si", "Si", "Si", "N", "N", "N", "N", "N", "N", "N", "N", "N", "N", "N", "N", "Si", "Si", "Si", "Si", "Si", "Si", "N", "N", "N", "N", "Si", "Si", "Si", "Si", "Si", "Si", "N", "N", "N", "N", "N", "N", "N", "N", "N", "N", "N", "N", "Si", "Si", "Si", "Si", "Si", "Si", "N", "N", "N", "N", "Si", "Si", "Si", "Si", "Si", "Si", "N", "N", "N", "N", "N", "N", "Ti", "Ti", "Ti", "Ti", "Ti", "Ti", "Ti", "Al", "Al", "Al", "Al", "Al", "Al", "Al", "Ti", "Ti", "Ti", "Ti", "Ti", "Ti", "Ti", "Al", "Al", "Al", "Al", "Al", "Al", "Al", "Ti", "Ti", "Ti", "Ti", "Ti", "Ti", "Ti", "Al", "Al", "Al", "Al", "Al", "Al", "Al", "Ti", "Ti", "Ti", "Ti", "Ti", "Ti", "Ti", "Al", "Al", "Al", "Al", "Al", "Al", "Al"], "positions_angstrom": [[-5.569, 2.568, 6.002], [-9.44, -4.137, 6.002], [-2.764, 0.285, 5.84], [-10.506, 0.285, 5.84], [-2.72, 3.748, 5.825], [-6.591, -2.956, 5.825], [-1.308, 0.948, 6.092], [-9.05, 0.948, 6.092], [-4.232, 3.606, 6.315], [-8.103, -3.099, 6.315], [-6.131, 0.968, 6.135], [-10.002, -5.737, 6.135], [-11.434, -6.125, 5.5], [-7.563, 0.58, 5.5], [-3.931, -2.194, 6.773], [-11.673, -2.194, 6.773], [-5.474, -2.934, 7.065], [-13.216, -2.934, 7.065], [-3.62, -0.48, 7.026], [-11.362, -0.48, 7.026], [-6.5, 3.534, 7.199], [-10.371, -3.171, 7.199], [-5.12, 4.563, 7.389], [-8.992, -2.142, 7.389], [-8.894, 2.123, 7.353], [-12.765, -4.582, 7.353], [-5.298, 0.027, 7.271], [-13.04, 0.027, 7.271], [-6.613, 2.628, 8.675], [-10.484, -4.077, 8.675], [-6.037, -2.318, 8.635], [-13.779, -2.318, 8.635], [-2.866, -0.332, 8.647], [-10.608, -0.332, 8.647], [-8.056, 1.694, 8.775], [-11.927, -5.011, 8.775], [-6.098, -0.595, 8.722], [-13.84, -0.595, 8.722], [-5.188, 5.599, 8.76], [-9.059, -1.106, 8.76], [-15.472, -0.001, 8.706], [-7.729, -0.001, 8.706], [-3.873, 2.236, 9.574], [-7.744, -4.469, 9.574], [-3.649, 0.549, 9.915], [-11.391, 0.549, 9.915], [-2.522, 3.27, 9.915], [-6.393, -3.435, 9.915], [-5.442, 2.886, 9.915], [-9.313, -3.819, 9.915], [-1.242, 2.114, 10.137], [-8.985, 2.114, 10.137], [-5.29, 0.019, 10.137], [-13.032, 0.019, 10.137], [-5.081, 4.572, 10.137], [-8.952, -2.133, 10.137], [-6.062, 2.335, 11.458], [-9.904, -4.408, 11.434], [-2.855, 0.315, 11.449], [-10.59, 0.312, 11.464], [-2.726, 4.08, 11.445], [-6.586, -2.624, 11.444], [-1.324, 1.123, 11.574], [-9.069, 1.141, 11.606], [-4.197, 5.003, 11.57], [-8.052, -1.699, 11.555], [-6.134, 0.604, 11.536], [-13.856, 0.574, 11.54], [-0.005, 0.002, 11.584], [-7.756, 0.011, 11.593], [-7.777, 4.477, 12.447], [-11.585, -2.296, 12.386], [-5.48, -2.885, 12.753], [-13.177, -2.895, 12.697], [-3.683, -0.534, 12.711], [-11.382, -0.613, 12.697], [-6.412, 3.451, 12.754], [-10.212, -3.31, 12.728], [-5.124, 4.612, 12.976], [-8.934, -2.157, 12.951], [-9.008, 2.137, 13.04], [-12.867, -4.58, 12.978], [-5.319, 0.014, 12.914], [-13.02, -0.051, 12.896], [-6.633, 2.658, 14.301], [-10.391, -4.238, 14.186], [-6.189, -2.232, 14.216], [-13.806, -2.267, 14.198], [-2.853, -0.251, 14.226], [-10.556, -0.505, 14.25], [-8.125, 1.777, 14.525], [-11.948, -4.956, 14.402], [-6.174, -0.492, 14.323], [-13.892, -0.562, 14.3], [-5.215, 5.629, 14.398], [-9.002, -1.228, 14.422], [-3.9, 6.743, 14.466], [-7.809, 0.05, 14.504], [-3.896, 2.326, 15.106], [-11.464, 2.057, 15.178], [-3.688, 0.631, 15.458], [-11.266, 0.358, 15.517], [-2.542, 3.349, 15.51], [-7.049, -3.05, 15.465], [-5.471, 2.989, 15.569], [-9.332, -4.615, 15.518], [-1.109, 2.34, 15.844], [-8.766, 2.164, 16.111], [-5.299, 0.049, 15.649], [-13.028, 0.171, 15.592], [-5.204, 4.716, 15.852], [-8.649, -2.302, 15.763], [-8.087, 0.958, 17.513], [-10.675, 1.967, 17.454], [-13.664, 3.17, 17.695], [-15.4, -2.015, 17.54], [-16.555, 3.793, 17.582], [-17.99, -1.094, 17.491], [-20.769, -0.194, 17.523], [-11.502, 4.858, 17.591], [-14.349, 5.877, 17.686], [-13.241, 0.18, 17.541], [-18.71, 1.769, 17.83], [-16.0, 1.119, 17.481], [-17.54, -4.029, 17.916], [-8.569, 3.721, 17.404], [-13.161, 4.511, 19.884], [-12.11, -1.284, 19.832], [-14.821, -0.322, 19.761], [-20.326, 1.485, 19.979], [-17.533, 0.566, 19.858], [-7.685, 2.491, 19.878], [-10.385, 3.504, 19.828], [-10.923, 6.357, 19.863], [-9.85, 0.647, 19.84], [-12.564, 1.603, 19.799], [-18.152, 3.486, 19.881], [-15.395, 2.557, 19.834], [-17.005, -2.283, 19.852], [-19.731, -1.36, 19.854], [-12.623, 5.996, 22.146], [-11.516, 0.249, 22.146], [-14.282, 1.206, 22.146], [-15.941, -3.583, 22.146], [-17.047, 2.164, 22.146], [-18.706, -2.625, 22.146], [-9.858, 5.038, 22.146], [-10.41, 7.911, 22.146], [-9.304, 2.164, 22.146], [-12.07, 3.122, 22.146], [-13.729, -1.667, 22.146], [-14.835, 4.08, 22.146], [-16.494, -0.709, 22.146], [-19.259, 0.248, 22.146], [-8.215, 0.841, 24.454], [-10.98, 1.798, 24.454], [-13.745, 2.756, 24.454], [-15.404, -2.033, 24.454], [-16.51, 3.714, 24.454], [-18.169, -1.075, 24.454], [-20.934, -0.117, 24.454], [-11.533, 4.672, 24.454], [-14.298, 5.63, 24.454], [-13.192, -0.117, 24.454], [-18.722, 1.798, 24.454], [-15.957, 0.84, 24.454], [-17.616, -3.949, 24.454], [-8.768, 3.714, 24.454]]}, "structure_relaxed_by_DFT": {"cell_angstrom": [[-3.871, 6.705, 0.0], [-11.613, -6.705, 0.0], [0.0, 0.0, 29.954]], "elements": ["N", "N", "N", "N", "N", "N", "Si", "Si", "Si", "Si", "Si", "Si", "N", "N", "N", "N", "Si", "Si", "Si", "Si", "Si", "Si", "N", "N", "N", "N", "N", "N", "N", "N", "N", "N", "N", "N", "Si", "Si", "Si", "Si", "Si", "Si", "N", "N", "N", "N", "Si", "Si", "Si", "Si", "Si", "Si", "N", "N", "N", "N", "N", "N", "N", "N", "N", "N", "N", "N", "Si", "Si", "Si", "Si", "Si", "Si", "N", "N", "N", "N", "Si", "Si", "Si", "Si", "Si", "Si", "N", "N", "N", "N", "N", "N", "N", "N", "N", "N", "N", "N", "Si", "Si", "Si", "Si", "Si", "Si", "N", "N", "N", "N", "Si", "Si", "Si", "Si", "Si", "Si", "N", "N", "N", "N", "N", "N", "Ti", "Ti", "Ti", "Ti", "Ti", "Ti", "Ti", "Al", "Al", "Al", "Al", "Al", "Al", "Al", "Ti", "Ti", "Ti", "Ti", "Ti", "Ti", "Ti", "Al", "Al", "Al", "Al", "Al", "Al", "Al", "Ti", "Ti", "Ti", "Ti", "Ti", "Ti", "Ti", "Al", "Al", "Al", "Al", "Al", "Al", "Al", "Ti", "Ti", "Ti", "Ti", "Ti", "Ti", "Ti", "Al", "Al", "Al", "Al", "Al", "Al", "Al"], "positions_angstrom": [[-5.569, 2.568, 6.002], [-9.44, -4.137, 6.002], [-2.764, 0.285, 5.84], [-10.506, 0.285, 5.84], [-2.72, 3.748, 5.825], [-6.591, -2.956, 5.825], [-1.308, 0.948, 6.092], [-9.05, 0.948, 6.092], [-4.232, 3.606, 6.315], [-8.103, -3.099, 6.315], [-6.131, 0.968, 6.135], [-10.002, -5.737, 6.135], [-11.434, -6.125, 5.5], [-7.563, 0.58, 5.5], [-3.931, -2.194, 6.773], [-11.673, -2.194, 6.773], [-5.474, -2.934, 7.065], [-13.216, -2.934, 7.065], [-3.62, -0.48, 7.026], [-11.362, -0.48, 7.026], [-6.5, 3.534, 7.199], [-10.371, -3.171, 7.199], [-5.12, 4.563, 7.389], [-8.992, -2.142, 7.389], [-8.894, 2.123, 7.353], [-12.765, -4.582, 7.353], [-5.298, 0.027, 7.271], [-13.04, 0.027, 7.271], [-6.613, 2.628, 8.675], [-10.484, -4.077, 8.675], [-6.037, -2.318, 8.635], [-13.779, -2.318, 8.635], [-2.866, -0.332, 8.647], [-10.608, -0.332, 8.647], [-8.056, 1.694, 8.775], [-11.927, -5.011, 8.775], [-6.098, -0.595, 8.722], [-13.84, -0.595, 8.722], [-5.188, 5.599, 8.76], [-9.059, -1.106, 8.76], [-15.472, -0.001, 8.706], [-7.729, -0.001, 8.706], [-3.873, 2.236, 9.574], [-7.744, -4.469, 9.574], [-3.649, 0.549, 9.915], [-11.391, 0.549, 9.915], [-2.522, 3.27, 9.915], [-6.393, -3.435, 9.915], [-5.442, 2.886, 9.915], [-9.313, -3.819, 9.915], [-1.242, 2.114, 10.137], [-8.985, 2.114, 10.137], [-5.29, 0.019, 10.137], [-13.032, 0.019, 10.137], [-5.081, 4.572, 10.137], [-8.952, -2.133, 10.137], [-6.069, 2.334, 11.45], [-9.906, -4.409, 11.429], [-2.851, 0.31, 11.438], [-10.587, 0.309, 11.457], [-2.719, 4.084, 11.437], [-6.58, -2.616, 11.436], [-1.324, 1.122, 11.57], [-9.069, 1.145, 11.607], [-4.194, 4.999, 11.569], [-8.05, -1.702, 11.556], [-6.132, 0.602, 11.539], [-13.851, 0.573, 11.544], [-0.002, 0.0, 11.574], [-7.757, 0.01, 11.583], [-7.772, 4.482, 12.447], [-11.581, -2.297, 12.39], [-5.476, -2.878, 12.75], [-13.175, -2.896, 12.696], [-3.677, -0.529, 12.709], [-11.372, -0.614, 12.696], [-6.411, 3.45, 12.75], [-10.211, -3.312, 12.727], [-5.117, 4.603, 12.968], [-8.927, -2.167, 12.952], [-9.001, 2.145, 13.03], [-12.864, -4.58, 12.966], [-5.311, 0.02, 12.911], [-13.011, -0.053, 12.895], [-6.615, 2.65, 14.284], [-10.389, -4.253, 14.166], [-6.194, -2.228, 14.2], [-13.809, -2.277, 14.19], [-2.828, -0.234, 14.196], [-10.533, -0.497, 14.235], [-8.116, 1.791, 14.523], [-11.949, -4.969, 14.388], [-6.164, -0.487, 14.324], [-13.885, -0.572, 14.297], [-5.206, 5.626, 14.387], [-8.976, -1.225, 14.42], [-3.887, 6.736, 14.445], [-7.799, 0.064, 14.491], [-3.874, 2.305, 15.142], [-11.474, 2.04, 15.141], [-3.655, 0.594, 15.482], [-11.252, 0.338, 15.521], [-2.531, 3.357, 15.525], [-7.02, -3.08, 15.45], [-5.466, 2.983, 15.568], [-9.333, -4.654, 15.49], [-1.097, 2.326, 15.832], [-8.801, 2.218, 16.077], [-5.272, 0.023, 15.646], [-13.026, 0.158, 15.591], [-5.193, 4.723, 15.842], [-8.591, -2.267, 15.772], [-8.166, 0.974, 17.497], [-10.736, 1.99, 17.427], [-13.725, 3.18, 17.606], [-15.385, -1.974, 17.535], [-16.594, 3.852, 17.586], [-18.014, -1.074, 17.469], [-20.803, -0.165, 17.531], [-11.594, 4.89, 17.551], [-14.394, 5.883, 17.698], [-13.259, 0.165, 17.533], [-18.764, 1.831, 17.812], [-16.025, 1.18, 17.465], [-17.594, -4.033, 17.863], [-8.571, 3.72, 17.394], [-13.198, 4.509, 19.852], [-12.159, -1.276, 19.829], [-14.864, -0.299, 19.729], [-20.357, 1.486, 19.944], [-17.578, 0.576, 19.818], [-7.708, 2.475, 19.859], [-10.412, 3.52, 19.78], [-10.971, 6.354, 19.824], [-9.899, 0.654, 19.812], [-12.62, 1.633, 19.762], [-18.186, 3.484, 19.87], [-15.418, 2.569, 19.801], [-17.044, -2.304, 19.824], [-19.763, -1.374, 19.824], [-12.661, 5.975, 22.101], [-11.555, 0.228, 22.101], [-14.32, 1.186, 22.101], [-15.979, -3.603, 22.101], [-17.085, 2.144, 22.101], [-18.744, -2.646, 22.101], [-9.896, 5.017, 22.101], [-10.449, 7.891, 22.101], [-9.343, 2.144, 22.101], [-12.108, 3.101, 22.101], [-13.767, -1.688, 22.101], [-14.873, 4.059, 22.101], [-16.532, -0.73, 22.101], [-19.297, 0.228, 22.101], [-8.253, 0.82, 24.409], [-11.018, 1.778, 24.409], [-13.783, 2.736, 24.409], [-15.442, -2.054, 24.409], [-16.548, 3.694, 24.409], [-18.207, -1.096, 24.409], [-20.972, -0.138, 24.409], [-11.571, 4.651, 24.409], [-14.336, 5.609, 24.409], [-13.23, -0.138, 24.409], [-18.76, 1.778, 24.409], [-15.995, 0.82, 24.409], [-17.654, -3.969, 24.409], [-8.806, 3.693, 24.409]]}, "notes_on_the_results": {"warnings": ["The ceramic's top, from which the height is taken, is at its highest N, and 0.50 Å above the bare face's. Of the atoms in its outer 1 Å, 6 of 10 N have risen by 0.20 to 1.13 Å, 6 of 6 Si have risen by 0.45 to 0.57 Å and 2 of 10 N have sunk by 0.11 to 0.16 Å. The rest have kept their heights within 0.1 Å.", "Relaxed from where they part, the two sides would give 2.79 J/m². The work to part is less, since a side lies lower when it's relaxed as it was first made.", "By PET-MAD's energies of known phases, these two would react, by 0.42 eV an atom. This is their contact before any new phase has grown."]}, "run_times": ["search of a film's placings with PET-MAD (168 atoms): 184 s on 16 vCPUs (AMD EPYC).", "r²SCAN+rVV10 relaxation of a slab, 6 runs (56 to 168 atoms): 46 to 1,335 s each on 16 vCPUs (AMD EPYC, Intel Xeon).", "r²SCAN+rVV10 levels of a slab (168 atoms): 116 s on 16 vCPUs (Intel Xeon)."]}